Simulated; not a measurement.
{"formula": "In3PO4", "space_group": "P6_3", "property": "Raman spectrum", "method": {"name": "harmonic modes at Γ, from force constants, Born charges and Raman tensors by perturbation theory in r²SCAN, with Placzek's formula for a powder's areas at 532 nm and 300 K, off resonance", "program": "The DFT code, with our own scripts for the modes, their symmetries and their areas", "known_error": "In our tests on 40 insulators, half of 110 measured Raman lines were met within 1.4%, and nine in ten within 7%; the line of largest area was the one that is measured strongest in 8 of 10 crystals (whose spectra we took from memory), and no efficiency was set against a measured one."}, "notes": ["Strongest means of largest area. Widths aren't calculated, and a narrow line may stand taller.", "Only a few kinds of bond are examined in naming a mode's motion, so it may also stretch others.", "Stability away from Γ wasn't calculated.", "The remaining notes are on the crystal's structure and ground state.", "The gap of an oxide of Zn, Cd, In or tetravalent Sn in r²SCAN is often half the real one."], "caution": "Some of these results are doubtful; see the notes after them.", "values": {"lines_allowed_by_symmetry": 22, "strongest_line_cm-1": 60, "strongest_line_percent_of_area": 38, "strongest_line_efficiency_1e-9_per_cm_per_sr": 7000, "total_efficiency_1e-9_per_cm_per_sr": 19000, "lines": [{"frequency_cm-1": 39, "symmetry": "E2", "area_percent_of_strongest": null, "kinetic_energy_and_motion": "In 93%"}, {"frequency_cm-1": 60, "symmetry": "E1", "area_percent_of_strongest": 100, "kinetic_energy_and_motion": "In 97%"}, {"frequency_cm-1": 64, "symmetry": "E2", "area_percent_of_strongest": 2, "kinetic_energy_and_motion": "In 93%"}, {"frequency_cm-1": 65, "symmetry": "A", "area_percent_of_strongest": 16, "kinetic_energy_and_motion": "In 92%"}, {"frequency_cm-1": 79, "symmetry": "E1", "area_percent_of_strongest": 9, "kinetic_energy_and_motion": "In 98%"}, {"frequency_cm-1": 92, "symmetry": "E2", "area_percent_of_strongest": 5, "kinetic_energy_and_motion": "In 86%"}, {"frequency_cm-1": 96, "symmetry": "A", "area_percent_of_strongest": 73, "kinetic_energy_and_motion": "O 45%, In 44%"}, {"frequency_cm-1": 126, "symmetry": "E2", "area_percent_of_strongest": "<1", "kinetic_energy_and_motion": "O 64%, In 23%; stretches In–O"}, {"frequency_cm-1": 140, "symmetry": "A", "area_percent_of_strongest": 37, "kinetic_energy_and_motion": "In 81%, O 16%"}, {"frequency_cm-1": 140, "symmetry": "E1", "area_percent_of_strongest": 3, "kinetic_energy_and_motion": "O 62%, In 20%, P 18%; shifts PO₄ groups"}, {"frequency_cm-1": 175, "symmetry": "E2", "area_percent_of_strongest": "<1", "kinetic_energy_and_motion": "O 86%; turns PO₄ groups"}, {"frequency_cm-1": 188, "symmetry": "E1", "area_percent_of_strongest": 2, "kinetic_energy_and_motion": "O 89%; turns PO₄ groups"}, {"frequency_cm-1": 196, "symmetry": "A", "area_percent_of_strongest": 7, "kinetic_energy_and_motion": "O 89%; turns PO₄ groups"}, {"frequency_cm-1": 400, "symmetry": "E2", "area_percent_of_strongest": "<1", "kinetic_energy_and_motion": "O 99%; bends PO₄ groups"}, {"frequency_cm-1": 405, "symmetry": "E1", "area_percent_of_strongest": 1, "kinetic_energy_and_motion": "O 99%; bends PO₄ groups"}, {"frequency_cm-1": 535, "symmetry": "A", "area_percent_of_strongest": 1, "kinetic_energy_and_motion": "O 72%, P 28%; bends PO₄ groups"}, {"frequency_cm-1": 540, "symmetry": "E2", "area_percent_of_strongest": "<1", "kinetic_energy_and_motion": "O 76%, P 24%; bends PO₄ groups"}, {"frequency_cm-1": 543, "symmetry": "E1", "area_percent_of_strongest": "<1", "kinetic_energy_and_motion": "O 76%, P 24%; bends PO₄ groups"}, {"frequency_cm-1": 913, "symmetry": "A", "area_percent_of_strongest": 7, "kinetic_energy_and_motion": "O 98%; stretches P–O symmetrically"}, {"frequency_cm-1": 963, "symmetry": "A", "area_percent_of_strongest": "<1", "kinetic_energy_and_motion": "O 59%, P 41%; stretches P–O antisymmetrically"}, {"frequency_cm-1": 973, "symmetry": "E1", "area_percent_of_strongest": 1, "kinetic_energy_and_motion": "O 56%, P 44%; stretches P–O antisymmetrically"}, {"frequency_cm-1": 998, "symmetry": "E2", "area_percent_of_strongest": "<1", "kinetic_energy_and_motion": "O 56%, P 44%; stretches P–O antisymmetrically"}], "optical_modes_by_where_symmetry_allows_them": {"Raman": "8E2", "Raman and infrared": "7A + 7E1", "neither Raman nor infrared": "8B"}, "mean_electronic_permittivity": 6.75}, "structure": {"cell": {"a": 8.324, "c": 4.835}, "sites": [["In", "6c", 0.0871, 0.351, 0], ["P", "2b", "1/3", "2/3", 0.5107], ["O", "2b", "1/3", "2/3", 0.1896], ["O", "6c", 0.1319, 0.5513, 0.6177]], "relaxed_in": "r²SCAN", "starting_structure": "a calculated one, made by putting other elements into a structure from the Materials Project or the Crystallography Open Database and relaxing it with the learned potential PET-OMat"}, "ground_state": {"method": "r²SCAN", "program": "dft", "energy_above_hull_meV_per_atom": 51, "magnetic_order": "none"}, "notes_on_the_results": {"notes": ["Its lines under 50 cm⁻¹ aren't counted among the strongest, in the shares or in the efficiencies. They lie close to the laser's own line, and their areas go nearly as the inverse square of an unsure frequency. As calculated, and in percent of the strongest line above 50 cm⁻¹, the area is 11 at 39 cm⁻¹.", "The line at 96 cm⁻¹ is 73% as strong as the strongest, so the calculation's error could make them change places.", "For the three strongest lines above 50 cm⁻¹, the sites with at least 15% of the kinetic energy are: In (97%) in the E1 line at 60 cm⁻¹; In (44%) and O2 (38%) in the A line at 96 cm⁻¹; In (81%) in the A line at 140 cm⁻¹. An element's sites are numbered in the structure's order.", "With a least direct gap of only 1.96 eV in r²SCAN, the Raman strengths are rough, and in our test a gap of 1.2 eV gave ZnO the wrong strongest line. They grow fast as a gap narrows, so any error in the gap shows in them, and a laser of 2.33 eV that is near the real gap, or above it, gives other strengths, by resonance.", "Polar modes are given at their transverse frequencies, with only the Raman area that is scattered within about 15 cm⁻¹ of those. Their longitudinal and oblique waves scatter at other frequencies, up to 1011 cm⁻¹, and are left out of the lines, the total and the shares."]}, "run_times": {"this_property": ["r²SCAN DFPT Γ-point phonons, permittivity and Born charges with their ground state (16 atoms, 96 k-points, further k-points of its own for the field's response): 85 s on 16 vCPUs (AMD EPYC).", "r²SCAN DFPT Raman tensors and χ⁽²⁾ with their ground state (16 atoms, 45 k-points, 360-point k-mesh for the density and further k-points of its own for the field's response): 4.2 min on 16 vCPUs (AMD EPYC).", "Together these used 91 vCPU-minutes."]}}